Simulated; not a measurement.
{"formula": "Mg14HfBi", "space_group": "P-6m2", "property": "orbital make-up of the electronic states", "method": {"name": "r²SCAN, with Löwdin's projections of the states", "program": "our DFT code", "known_error": "In our tests on 61 crystals, our DFT code and VASP agreed within 0.05 eV on a centre and 1 point on a share nine times in ten, but another choice of orbitals often changes a share by 10 to 60% of itself, and typically moves a centre by 0.1 eV, or by 0.3 for an early metal's d and 0.7 for a metal's p."}, "notes": ["Our DFT code projects the states on free atoms' orbitals, made orthogonal by Löwdin's method, and our own script averages over energy, so counts and shares are approximate.", "A shell's centre is the mean energy of the middle 80% of its filled states, over all its element's atoms, and its marks are the means around their 10% and 90% points. Its count includes its share of the bonds, so a formally empty shell has one too.", "Energies are from the Fermi level, and states are counted down to −17 eV. A shell may have gaps between its marks, so its centre is a mean and needn't be a level. Weight in a distant band can pull a mark far out, and the centre too.", "Densities of states are of both spins, and are converged to about 5%, except beside narrow peaks and in dips. Those at the Fermi level are averaged over about 0.1 eV, so beside a steep edge they take in its tail.", "These states are calculated without spin–orbit coupling, which would split Bi 6p and Hf 5d."], "caution": "Some of these results are doubtful; see the notes after them.", "values": {"filled_shells": {"Hf 5d": {"electrons_per_atom": 4.1, "centre_eV": -1.05, "lower_mark_eV": -3.0, "upper_mark_eV": -0.2}, "Bi 6s": {"electrons_per_atom": 1.9, "centre_eV": -11.5, "lower_mark_eV": -11.8, "upper_mark_eV": -6.6}, "Bi 6p": {"electrons_per_atom": 4.7, "centre_eV": -3.35, "lower_mark_eV": -5.5, "upper_mark_eV": -0.9}}, "states_at_the_fermi_level_per_eV_per_atom": 0.51, "mean_states_per_eV_per_atom_in_ranges_from_the_fermi_level": {"−1.5 to 0 eV": 0.46, "−0.3 to 0 eV": 0.4, "0 to 0.3 eV": 0.53, "0 to 1.5 eV": 0.45}, "shares_at_the_fermi_level_percent": {"Hf 5d": 23, "Bi 6p": 6, "the rest": 72}, "states_at_the_fermi_level_per_eV_per_atom_of_its_element": {"Hf 5d": 1.86, "Bi 6s": 0.017, "Bi 6p": 0.45}}, "structure": {"cell": {"a": 6.39, "c": 10.302}, "sites": [["Mg", "2g", 0, 0, 0.243], ["Mg", "3j", 0.8301, 0.1699, 0], ["Mg", "3k", 0.8347, 0.1653, 0.5], ["Mg", "6n", 0.497, 0.503, 0.2447], ["Hf", "1c", "1/3", "2/3", 0], ["Bi", "1d", "1/3", "2/3", 0.5]], "relaxed_in": "r²SCAN", "starting_structure": "a calculated one from the Alexandria database"}, "ground_state": {"method": "r²SCAN", "program": "our DFT code", "energy_above_hull_meV_per_atom": 78, "magnetic_order": "none"}, "notes_on_the_results": {"notes": ["Within 1.5 eV of the Fermi level the density of states, per eV and atom and averaged over about 0.1 eV, is highest (0.59) at +1.35 eV. Within 1.5 eV of the Fermi level it is lowest (0.34) at +0.75 eV.", "The rest of the states lies in shells that aren't named, such as most elements' outer s, or in no orbital, as between the atoms. At the Fermi level it is so large that the named shells are a poor description. Most metals' empty p shells aren't projected on, so their neighbours' counts and shares take in part of that weight."]}, "run_times": {"this_property": ["Our DFT code, r²SCAN single point with density of states (16 atoms, 196 k-points, 1,008-point k-mesh for the density of states): 49 s on 16 vCPUs (Intel Xeon)."]}}